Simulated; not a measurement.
{"formula": "FeAm4OS6", "space_group": "P6_3mc", "property": "plasma frequency and Fermi velocity", "method": {"name": "r²SCAN", "program": "The DFT code and BoltzTraP2 26.3.1", "known_error": "In our tests on 28 metals, its plasma frequencies missed the measured ones by 13% in the median and were mostly too high, most of all in the magnets Fe and FeSn, at 1.7 and 2.6 times the measured."}, "notes": ["BoltzTraP2 interpolated the bands from 112 irreducible k-points. The sums over the Fermi surface are at 300 K, without spin–orbit coupling. The plasma frequency is Drude's, unscreened. All electrons are taken to have one mean free path λ, which isn't calculated. Correlations that make electrons heavier are left out.", "In reality an actinide's 5f bands are much changed by spin–orbit coupling and by correlation, which are left out, so these figures are only a rough guide wherever those bands reach the Fermi level.", "These are the figures of the magnetic order that is given, and can change much with that order.", "The remaining notes are on the crystal's structure and ground state.", "Nearly all the compounds of Am from which the hull is built are copies of like elements' compounds, so a missing competing phase is likelier than usual.", "A partly filled 5f shell has several states in r²SCAN, and a calculation can end in one that is up to 0.1 eV per atom above the lowest, with another gap and another ranking of the magnetic orders. In our tests against measurement, r²SCAN bound trivalent americium too weakly, by about 0.8 eV for each Am atom, and tetravalent by 0.4. So it can make americium divalent where it really isn't.", "The ground state's moments on americium are the spins alone, without the orbital moments that spin–orbit coupling brings. In trivalent americium, the usual kind, the orbital moment cancels the spin, so americium may really have no moment.", "r²SCAN puts the filled 5f levels of americium too high and the empty ones too low, which can close a gap, and then makes its magnetic order unreliable.", "Without a U, r²SCAN can turn an insulating sulfide or selenide with moments into a metal, as r²SCAN did GaV₄S₈ in our tests, though most such metals had no gap in HSE06 either.", "r²SCAN can give a metal moments that are too large, or that the real one lacks, and can choose the wrong order."], "caution": "The crystal's structure or ground state is in some doubt; see the notes after the results.", "values": {"plasma_frequency_eV": 0.61, "rms_fermi_velocity_1e5_m_per_s": 0.57, "resistivity_times_mean_free_path_1e-16_ohm_m2": 80.8, "lowest_plasma_frequency_eV": 0.58, "highest_plasma_frequency_eV": 0.63, "resistivity_times_mean_free_path_along_best_axis_1e-16_ohm_m2": 77.8, "resistivity_times_mean_free_path_along_worst_axis_1e-16_ohm_m2": 87.5, "spin_polarisation_of_current_percent": 100}, "structure": {"cell": {"a": 9.241, "c": 6.609}, "sites": [["Fe", "2a", 0, 0, 0], ["Am", "2b", "1/3", "2/3", 0.2159], ["Am", "6c", 0.1984, 0.8016, 0.6852], ["O", "2b", "1/3", "2/3", 0.5659], ["S", "6c", 0.1207, 0.8793, 0.2887], ["S", "6c", 0.4706, 0.5294, 0.9646]], "relaxed_in": "r²SCAN", "starting_structure": "a guess, made by putting other elements into another crystal's structure, with its cell estimated from like compounds, by learned potentials and a fit to DFT's volumes"}, "ground_state": {"method": "r²SCAN", "program": "dft", "energy_above_hull_meV_per_atom": 77, "magnetic_order": "ferrimagnetic"}, "notes_on_the_results": {"notes": ["The plasma frequency is 0.63 eV in the ab plane and 0.58 along c, with a root mean square of 0.61.", "The resistivity times λ is 77.8 × 10⁻¹⁶ Ω m² in the ab plane and 87.5 along c, with a harmonic mean of 80.8.", "The mean plasma frequency is 0.61 eV for the majority spin and 0.00 eV for the minority spin, which add in squares. In these sums the two spins have 0.89 and 0.00 states per eV and atom. With one relaxation time, the current's spin polarisation is 100%, in favour of the majority spin.", "The remaining notes are on the crystal's structure and ground state.", "Spin–orbit coupling takes the ground state's density of states at the Fermi level from 0.90 to 1.10 per eV per atom. So large a change may come from a sharp peak, and is then unreliable."]}, "run_times": {"this_property": ["r²SCAN single point with band energies, 7 runs (24 atoms, 216 k-points, spin-polarised): from 2.4 min (bands at 48 k-points) to 11 min (bands at 160 k-points) on 16 vCPUs, summing to 36 min.", "BoltzTraP2, band interpolation and Boltzmann transport, 3 runs (24 atoms, 25 bands): from 5 s (112 irreducible k-points) to 6 s (48 irreducible k-points) on 4 vCPUs, summing to 17 s.", "Together these used 9.5 vCPU-hours."]}}